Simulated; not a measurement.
{"formula": "Nb7Ru", "space_group": "I4/mmm", "property": "Bader charges", "method": {"name": "r²SCAN, with Bader's analysis of the density", "program": "our DFT code", "known_error": "In our tests on over 100 crystals, our DFT code's and VASP's mean charges of an element differed by 0.01 e in the median, and by about 0.3 e at most, in perchlorates, where our DFT code's match a calculation with all the electrons."}, "notes": ["Sites are numbered by element in the order of the structure's list, and are given only where an element's atoms differ by 0.05 e or more.", "A Bader charge is not an oxidation state: in a salt it's usually smaller, and in an alloy it also counts how the atoms share the space.", "Our own script averages the atoms' charges, and gives any maximum of the density on a bond between two like atoms of a non-metal or metalloid to those atoms.", "Electrons between the atoms, as in an electride, count as an atom's unless the density has a maximum there."], "structure": {"cell": {"a": 4.6, "c": 13.104}, "sites": [["Nb", "2a", 0, 0, 0], ["Nb", "4e", 0, 0, 0.2469], ["Nb", "8g", 0, 0.5, 0.1221], ["Ru", "2b", 0, 0, 0.5]], "relaxed_in": "r²SCAN", "starting_structure": "a calculated one from the Alexandria database"}, "values": {"mean_charges_e": {"Nb": 0.21, "Ru": -1.47}, "charges_of_unlike_sites_e": {"Nb1": 0.15, "Nb2": 0.03, "Nb3": 0.32}, "mean_basin_volumes_Å3": {"Nb": 16.8, "Ru": 20.9}}, "ground_state": {"method": "r²SCAN", "program": "our DFT code", "energy_above_hull_meV_per_atom": 0, "magnetic_order": "none"}, "run_times": {"this_property": ["Our DFT code, r²SCAN single point with Bader charges (8 atoms, 800 k-points): 27 s on 4 vCPUs (AMD EPYC)."]}}